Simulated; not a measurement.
{"material": "amorphous SiO₂/largely crystalline HfO₂ with an oxide layer of 50% W and 50% Zr, at 10.9×10¹⁴ cations/cm²", "family": "thinner and thicker dipole layers between amorphous silica and largely crystalline hafnia", "design": {"dopant": "Zr", "codopant": "W", "share": 50, "cations": 12}, "added_cations_1e14_per_cm2": {"W": 5.44, "Zr": 5.44}, "method": "Learned potentials made this structure. NEP89 quenched the two films, and PET-MAD relaxed them, and then, with every mass set to 25 u, melted the middle of the stack at 5000 K, held it at 3200 K for 4.5 ps, cooled it to 1400 K in 9 ps and then to 100 K, and relaxed it. r²SCAN at 500 eV (PAW, Γ point, dipole correction) then relaxed it for up to 12 steps, towards 0.12 eV/Å. Atoms tagged 0 stayed where the potentials put them, and those tagged 2 moved as one body. The undoped stacks' and crystalline oxides' values were calculated beforehand in the DFT code, with the same PAW files. A threshold shift is the vacuum step of a blank, which is the same stack with a layer of HfO₂, less this stack's. The blank's layer has as many cations as this one. What HSE06 adds to the blank is taken from a blank with eight. No cell was tested for whether bonds still join the silica to the hafnia.", "check_against_measurements": "At this dose the method failed its check. With La, Al and Y, mean shifts from the blank were 0.37 V off, where predicting no shift gives 0.29, though the three came out in the measured order. From the stack with no layer, which wasn't the check's zero, they were 0.20 V off. The measured values were interpolated or scaled from other doses, and the other elements and quantities are unchecked at this one. No measured shift was compared for W. No measured shift was compared for Zr.", "limits": "There is no silicon channel, gate metal or fixed charge, and the layer was put at the interface by hand. The potentials have no explicit long-range electrostatics. PET-MAD's energies favour large dipoles more than r²SCAN's do, so it probably exaggerates differences between layers. The slab's free faces can set its gap. The melt's height is fixed by an assumed volume for each oxide, which the added thickness mostly repeats.", "note": "This is one small glass. Its step scatters from glass to glass by 0.6 to 1.2 V, depending on the layer, so only the mean of many is a prediction. A state's shares are as the DFT code divides it among the atoms, and another division would give other shares.", "zero_of_the_shifts": "The blank only adds HfO₂ to HfO₂, which should shift nothing, yet its vacuum step lies 0.41 ± 0.05 V from that of the stack with no layer, for an unknown cause. So the zero of these shifts is unsure by about that much, and those from the blank were mostly more negative than the measured ones. This layer's mean shift is negative from the blank and positive from the stack with no layer, so the calculation doesn't show which way it moves a threshold.", "threshold_shift_of_all_cells_V": {"mean": -0.16, "standard_error": 0.068, "cells": 128, "mean_from_the_stack_with_no_layer": 0.25}, "r2SCAN": {"vacuum_step_hafnia_less_silica_eV": -1.764, "slab_gap_eV": 3.278, "highest_filled_state_shares": {"Si": 0.0, "O": 0.95, "Hf": 0.04, "W": 0.0, "Zr": 0.01}, "lowest_empty_state_shares": {"Si": 0.0, "O": 0.37, "Hf": 0.04, "W": 0.57, "Zr": 0.02}, "threshold_shift_V": -0.463, "largest_force_left_eV_per_angstrom": 0.987, "dopants": {"W": {"effective_coordination_number": 4.49, "oxygen_bond_angstrom": 1.832, "share_of_its_oxygens_on_Si": 0.29, "share_of_its_oxygens_on_Hf": 0.18}, "Zr": {"effective_coordination_number": 5.18, "oxygen_bond_angstrom": 2.071, "share_of_its_oxygens_on_Si": 0.23, "share_of_its_oxygens_on_Hf": 0.43}}, "Si_O_Si_bridges": 39, "oxygens_on_one_Si": 18, "O_O_bonds": 0}, "structure_from_the_learned_potentials": {"cell_angstrom": [10.5, 10.5, 32.0], "elements": "Si O O O O O O Si O Si O O Si O Si Si O O O O O O O Si O Si Si Si O Si O O Si O Si O O O Si Si O O O O O O Si Si O O O O O O Si Si O O O O O Si Si O O O O Si O Si O Si O Hf Hf O Hf Hf Hf O O Hf Hf O O Hf Hf O Hf O O O O O O O Hf O Hf Hf O O O Hf O O O O O O Hf O O Hf O O O Hf O O O Hf O O O Hf O Hf O O O O O O O Hf Hf O Hf Hf O O O O O O W O W O O W O W O O O O O O O O O O Zr O O Zr O O Zr O O O W O Zr O Zr O O W O O Zr O", "tags": "000101010101000101100110101010011100000101101001111000110010110010111110122221212221221211212122211112212211221111111222222112211121212112212111111111111111111111111111111111111111111111", "positions_angstrom": [[4.192, 7.309, 6.414], [10.113, 2.678, 7.09], [5.676, 0.878, 5.292], [6.092, 9.21, 12.45], [7.445, 2.252, 6.798], [10.486, 9.388, 15.788], [2.158, 2.069, 6.569], [5.521, 10.013, 11.127], [2.629, 6.923, 6.187], [4.32, 8.058, 22.137], [1.363, 6.406, 8.515], [2.096, 6.955, 11.04], [7.486, 5.762, 8.748], [6.693, 7.176, 8.635], [5.198, 10.013, 6.111], [8.148, 0.332, 9.886], [8.448, 8.192, 6.548], [7.782, 5.188, 10.211], [5.252, 7.397, 14.575], [10.499, 6.681, 6.147], [5.989, 3.708, 5.424], [2.485, 2.392, 11.199], [5.37, 6.696, 17.082], [3.377, 1.341, 7.364], [6.634, 1.589, 13.812], [1.363, 6.176, 6.887], [5.998, 0.713, 15.042], [5.959, 2.256, 6.174], [4.462, 0.702, 11.582], [1.162, 3.162, 7.25], [6.44, 9.789, 7.132], [6.232, 5.454, 12.263], [1.252, 7.476, 9.756], [9.127, 10.402, 11.11], [8.837, 1.728, 7.395], [5.156, 6.067, 6.055], [8.263, 9.516, 8.951], [6.666, 4.734, 7.794], [5.213, 7.354, 9.252], [7.741, 5.058, 11.819], [4.788, 8.552, 5.508], [3.732, 2.459, 13.555], [4.828, 6.022, 10.121], [4.737, 2.256, 7.274], [6.656, 0.455, 10.442], [1.644, 3.34, 8.806], [6.424, 5.077, 6.2], [3.919, 2.225, 11.962], [8.761, 5.948, 12.669], [7.356, 0.052, 15.769], [0.786, 3.858, 19.055], [8.926, 6.031, 8.065], [8.643, 1.626, 9.002], [3.774, 10.405, 6.78], [4.826, 5.132, 11.522], [5.056, 8.695, 13.604], [4.245, 7.67, 8.012], [7.83, 5.786, 5.7], [5.128, 8.77, 10.122], [1.404, 4.589, 6.564], [10.374, 6.6, 15.799], [5.523, 6.054, 15.487], [8.938, 6.659, 6.554], [8.978, 0.225, 6.782], [9.406, 1.313, 13.626], [2.813, 1.052, 8.862], [10.293, 7.959, 10.39], [1.894, 2.014, 9.765], [0.645, 1.012, 10.029], [2.769, 7.047, 12.514], [4.755, 3.515, 11.332], [8.029, 9.513, 7.34], [7.831, 4.405, 23.046], [9.572, 1.496, 26.281], [4.324, 9.329, 25.18], [0.825, 7.89, 26.705], [6.073, 1.494, 26.282], [9.618, 0.596, 22.546], [9.572, 6.745, 26.28], [4.383, 9.515, 22.859], [2.574, 8.213, 24.888], [7.822, 9.332, 25.183], [2.573, 6.742, 26.277], [4.276, 4.4, 22.813], [0.82, 5.45, 26.647], [0.823, 4.079, 25.179], [0.817, 3.302, 21.246], [7.818, 5.452, 26.654], [2.547, 0.711, 22.454], [9.618, 4.706, 21.058], [7.824, 2.644, 26.707], [4.496, 4.835, 15.299], [6.073, 2.965, 24.892], [8.932, 4.894, 17.374], [7.824, 7.894, 26.708], [4.322, 7.89, 26.706], [7.821, 4.082, 25.182], [0.817, 4.415, 23.028], [6.204, 5.294, 19.026], [9.625, 5.935, 22.654], [4.444, 1.565, 22.513], [2.573, 2.962, 24.886], [4.321, 2.641, 26.706], [0.865, 8.573, 21.408], [7.818, 0.203, 26.656], [9.561, 0.243, 24.696], [5.68, 7.564, 21.366], [2.113, 5.021, 20.871], [0.825, 2.641, 26.705], [2.568, 0.238, 24.695], [2.542, 5.822, 22.633], [6.328, 2.054, 20.904], [0.762, 9.65, 23.084], [4.465, 3.104, 20.935], [8.259, 8.026, 14.744], [1.134, 9.722, 12.267], [0.826, 7.0, 22.839], [0.823, 9.329, 25.179], [9.572, 8.217, 24.892], [6.068, 0.242, 24.696], [0.82, 0.2, 26.649], [4.323, 4.08, 25.179], [2.57, 5.488, 24.694], [7.742, 9.54, 22.973], [4.457, 1.851, 19.297], [6.073, 6.742, 26.281], [6.067, 5.491, 24.694], [6.057, 5.802, 22.66], [6.552, 9.994, 20.651], [2.862, 7.654, 21.537], [4.323, 0.199, 26.651], [0.819, 1.722, 22.769], [6.074, 8.215, 24.892], [9.55, 9.692, 21.082], [9.56, 5.492, 24.695], [7.942, 3.225, 21.368], [7.857, 8.361, 21.175], [9.572, 2.966, 24.892], [2.573, 1.493, 26.279], [9.441, 5.744, 19.249], [4.322, 5.448, 26.65], [6.336, 4.063, 17.468], [9.672, 7.253, 20.929], [7.929, 4.002, 19.382], [2.578, 2.391, 21.124], [9.603, 2.119, 21.021], [8.015, 3.236, 17.429], [1.796, 7.093, 13.801], [0.374, 9.785, 10.76], [6.209, 4.628, 21.032], [3.458, 7.531, 19.074], [8.305, 2.584, 13.814], [9.83, 2.422, 17.358], [1.164, 2.552, 17.542], [2.652, 3.856, 17.366], [7.444, 1.649, 18.259], [7.597, 6.739, 19.524], [3.666, 5.684, 12.502], [1.818, 2.16, 15.858], [5.181, 9.437, 18.02], [4.342, 6.879, 23.28], [7.04, 5.601, 15.274], [7.812, 6.919, 22.65], [7.973, 3.449, 12.185], [3.689, 2.993, 15.488], [1.681, 9.051, 9.495], [3.721, 8.364, 12.734], [6.222, 0.536, 22.483], [5.034, 9.971, 14.618], [2.106, 10.072, 20.948], [5.906, 0.662, 19.049], [8.421, 8.566, 17.497], [0.681, 6.553, 18.849], [7.778, 2.735, 15.719], [4.049, 8.077, 17.529], [2.688, 6.607, 16.857], [1.436, 7.698, 15.649], [2.905, 9.06, 16.554], [2.35, 5.408, 18.717], [9.394, 3.953, 14.374], [5.101, 1.658, 16.015], [8.691, 9.239, 15.942], [7.877, 1.667, 22.848], [4.298, 4.789, 19.454], [8.89, 5.914, 14.688], [1.63, 1.214, 18.474]]}, "structure_after_r2SCAN": {"cell_angstrom": [10.5, 10.5, 32.0], "elements": "Si O O O O O O Si O Si O O Si O Si Si O O O O O O O Si O Si Si Si O Si O O Si O Si O O O Si Si O O O O O O Si Si O O O O O O Si Si O O O O O Si Si O O O O Si O Si O Si O Hf Hf O Hf Hf Hf O O Hf Hf O O Hf Hf O Hf O O O O O O O Hf O Hf Hf O O O Hf O O O O O O Hf O O Hf O O O Hf O O O Hf O O O Hf O Hf O O O O O O O Hf Hf O Hf Hf O O O O O O W O W O O W O W O O O O O O O O O O Zr O O Zr O O Zr O O O W O Zr O Zr O O W O O Zr O", "tags": "000101010101000101100110101010011100000101101001111000110010110010111110122221212221221211212122211112212211221111111222222112211121212112212111111111111111111111111111111111111111111111", "positions_angstrom": [[4.192, 7.309, 6.414], [10.113, 2.678, 7.09], [5.676, 0.878, 5.292], [6.142, 9.129, 12.39], [7.445, 2.252, 6.798], [10.374, 9.219, 15.891], [2.158, 2.069, 6.569], [5.536, 9.983, 11.105], [2.629, 6.923, 6.187], [4.372, 8.011, 21.69], [1.363, 6.406, 8.515], [2.239, 7.037, 10.886], [7.486, 5.762, 8.748], [6.693, 7.176, 8.635], [5.198, 10.013, 6.111], [8.136, 0.336, 9.874], [8.448, 8.192, 6.548], [7.81, 5.241, 10.225], [5.266, 7.293, 14.494], [10.499, 6.681, 6.147], [5.989, 3.708, 5.424], [2.47, 2.334, 11.196], [5.463, 6.518, 16.895], [3.377, 1.341, 7.364], [6.721, 1.382, 13.645], [1.363, 6.176, 6.887], [6.092, 0.588, 14.922], [5.959, 2.256, 6.174], [4.454, 0.64, 11.552], [1.162, 3.162, 7.25], [6.44, 9.789, 7.132], [6.202, 5.365, 12.228], [1.255, 7.515, 9.707], [9.105, 10.399, 11.103], [8.837, 1.728, 7.395], [5.156, 6.067, 6.055], [8.263, 9.516, 8.951], [6.666, 4.734, 7.794], [5.213, 7.354, 9.252], [7.736, 5.041, 11.821], [4.788, 8.552, 5.508], [3.81, 2.365, 13.497], [4.854, 5.987, 10.079], [4.737, 2.256, 7.274], [6.647, 0.453, 10.426], [1.644, 3.34, 8.806], [6.424, 5.077, 6.2], [3.925, 2.166, 11.9], [8.693, 5.902, 12.78], [7.415, -0.043, 15.723], [0.684, 3.918, 18.651], [8.926, 6.031, 8.065], [8.643, 1.626, 9.002], [3.774, 10.405, 6.78], [4.822, 5.062, 11.445], [5.099, 8.598, 13.526], [4.245, 7.67, 8.012], [7.83, 5.786, 5.7], [5.119, 8.761, 10.105], [1.404, 4.589, 6.564], [10.534, 6.412, 15.68], [5.532, 5.873, 15.289], [8.938, 6.659, 6.554], [8.978, 0.225, 6.782], [9.5, 1.221, 13.446], [2.813, 1.052, 8.862], [10.333, 7.925, 10.448], [1.876, 2.006, 9.75], [0.607, 1.024, 9.968], [2.802, 7.011, 12.388], [4.741, 3.45, 11.24], [8.029, 9.513, 7.34], [7.864, 4.398, 22.631], [9.618, 1.469, 25.839], [4.371, 9.302, 24.738], [0.872, 7.863, 26.263], [6.12, 1.467, 25.84], [9.639, 0.546, 22.112], [9.618, 6.718, 25.838], [4.454, 9.464, 22.416], [2.62, 8.186, 24.446], [7.868, 9.305, 24.742], [2.62, 6.715, 25.835], [4.301, 4.378, 22.368], [0.866, 5.423, 26.205], [0.87, 4.052, 24.737], [0.83, 3.252, 20.858], [7.864, 5.425, 26.212], [2.578, 0.688, 22.033], [9.645, 4.66, 20.687], [7.871, 2.617, 26.265], [4.439, 4.71, 15.128], [6.12, 2.938, 24.45], [8.847, 4.874, 16.956], [7.871, 7.867, 26.266], [4.369, 7.864, 26.264], [7.868, 4.055, 24.74], [0.875, 4.389, 22.61], [6.226, 5.276, 18.648], [9.668, 5.94, 22.226], [4.489, 1.525, 22.096], [2.62, 2.935, 24.445], [4.368, 2.614, 26.264], [0.926, 8.543, 20.982], [7.865, 0.176, 26.214], [9.608, 0.216, 24.254], [5.696, 7.487, 20.88], [2.098, 5.001, 20.45], [0.872, 2.614, 26.263], [2.615, 0.211, 24.253], [2.59, 5.788, 22.209], [6.364, 2.001, 20.478], [0.821, 9.637, 22.651], [4.513, 3.047, 20.534], [8.104, 7.666, 15.679], [1.189, 9.8, 12.172], [0.87, 6.988, 22.425], [0.87, 9.302, 24.737], [9.618, 8.19, 24.45], [6.115, 0.215, 24.254], [0.866, 0.173, 26.207], [4.37, 4.053, 24.737], [2.616, 5.461, 24.252], [7.806, 9.524, 22.504], [4.464, 1.787, 18.889], [6.12, 6.716, 25.839], [6.114, 5.464, 24.252], [6.125, 5.791, 22.217], [6.573, 9.947, 20.202], [2.902, 7.602, 21.124], [4.37, 0.173, 26.21], [0.842, 1.692, 22.341], [6.121, 8.188, 24.45], [9.626, 9.65, 20.655], [9.607, 5.465, 24.253], [7.97, 3.176, 20.982], [7.947, 8.34, 20.59], [9.619, 2.94, 24.45], [2.62, 1.466, 25.837], [9.558, 5.664, 18.857], [4.369, 5.422, 26.208], [6.274, 3.879, 17.216], [9.78, 7.197, 20.457], [8.021, 3.966, 19.001], [2.617, 2.389, 20.733], [9.622, 2.07, 20.609], [7.98, 3.143, 17.168], [1.718, 7.071, 13.57], [0.339, 9.8, 10.705], [6.26, 4.566, 20.624], [3.528, 7.507, 18.724], [8.373, 2.463, 13.63], [9.821, 2.405, 16.947], [1.119, 2.471, 17.261], [2.614, 3.768, 17.081], [7.566, 1.559, 18.017], [7.683, 6.656, 19.121], [3.638, 5.616, 12.402], [1.923, 1.893, 15.727], [5.278, 9.322, 17.632], [4.406, 6.854, 22.855], [6.968, 5.292, 14.97], [7.866, 6.915, 22.125], [8.01, 3.411, 12.061], [3.773, 2.863, 15.415], [1.568, 9.094, 9.352], [3.753, 8.303, 12.694], [6.269, 0.476, 22.046], [5.112, 9.851, 14.555], [2.198, 10.028, 20.535], [5.914, 0.599, 18.612], [8.507, 9.082, 18.115], [0.753, 6.567, 18.405], [7.711, 2.632, 15.469], [4.111, 7.988, 17.168], [2.834, 6.533, 16.481], [1.456, 7.647, 15.434], [2.907, 9.014, 16.303], [2.385, 5.379, 18.368], [9.476, 3.781, 14.266], [5.214, 1.502, 15.942], [8.655, 9.186, 16.376], [7.905, 1.644, 22.439], [4.318, 4.759, 19.088], [8.919, 5.69, 14.8], [1.427, 1.239, 18.376]]}, "run_times": ["melt and quench of 2 cells with the learned potential PET-MAD, 64 runs (186 atoms): 4,592 to 6,851 s each on 4 vCPUs (AMD EPYC).", "r²SCAN relaxation, 128 runs (186 atoms): 148 to 1,033 s each on 16 vCPUs (AMD EPYC, Intel Xeon).", "HSE06 single point, 4 runs (186 atoms): 611 to 1,264 s each on 16 vCPUs (AMD EPYC, Intel Xeon)."]}